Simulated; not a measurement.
{"formula": "Er6Ni2Ga", "space_group": "Immm", "property": "orbital make-up of the electronic states", "method": {"name": "r²SCAN, with Löwdin's projections of the states", "program": "our DFT code", "known_error": "In our tests on 61 crystals, our DFT code and VASP agreed within 0.05 eV on a centre and 1 point on a share nine times in ten, but another choice of orbitals often changes a share by 10 to 60% of itself, and typically moves a centre by 0.1 eV, or by 0.3 for an early metal's d and 0.7 for a metal's p."}, "notes": ["Our DFT code projects the states on free atoms' orbitals, made orthogonal by Löwdin's method, and our own script averages over energy, so counts and shares are approximate.", "A shell's centre is the mean energy of the middle 80% of its filled states, over all its element's atoms, and its marks are the means around their 10% and 90% points. Its count includes its share of the bonds, so a formally empty shell has one too.", "Energies are from the Fermi level, and states are counted down to −12 eV, or −17 for Er 5d, Ga 4s and Ga 4p. A shell may have gaps between its marks, so its centre is a mean and needn't be a level. Weight in a distant band can pull a mark far out, and the centre too.", "Densities of states are of both spins, and are converged to about 5%, except beside narrow peaks and in dips. Those at the Fermi level are averaged over about 0.1 eV, so beside a steep edge they take in its tail.", "The rest of the states lies in shells that aren't named, such as most elements' outer s, or in no orbital, as between the atoms. Most metals' empty p shells aren't projected on, so their neighbours' counts and shares take in part of that weight.", "The d shell of Er is wide enough to take in part of the neighbours' states, so its weight in the filled states and at the Fermi level can be too high.", "The remaining notes are on the crystal's structure and ground state.", "Er is calculated as trivalent, with its 4f electrons held in the core, so their moment and levels are left out. Its PAW file is pslibrary's, regenerated with an added f projector that was set by agreement with VASP."], "structure": {"cell": {"a": 9.156, "b": 9.447, "c": 9.737}, "sites": [["Er", "8l", 0, 0.3031, 0.2352], ["Er", "8m", 0.1939, 0, 0.1727], ["Er", "8n", 0.2841, 0.3204, 0], ["Ni", "4g", 0, 0.1507, 0], ["Ni", "4i", 0, 0, 0.3781], ["Ga", "2b", 0, 0.5, 0.5], ["Ga", "2d", 0.5, 0, 0.5]], "relaxed_in": "r²SCAN", "starting_structure": "a calculated one from the Materials Project"}, "values": {"filled_shells": {"Er 5d": {"electrons_per_atom": 2.1, "centre_eV": -1.68, "lower_mark_eV": -3.7, "upper_mark_eV": -0.3}, "Ni 3d": {"electrons_per_atom": 8.8, "centre_eV": -2.19, "lower_mark_eV": -2.9, "upper_mark_eV": -1.4}, "Ga 4s": {"electrons_per_atom": 1.2, "centre_eV": -6.35, "lower_mark_eV": -7.1, "upper_mark_eV": -3.6}, "Ga 4p": {"electrons_per_atom": 2.6, "centre_eV": -1.89, "lower_mark_eV": -3.7, "upper_mark_eV": -0.6}}, "states_at_the_fermi_level_per_eV_per_atom": 0.78, "mean_states_per_eV_per_atom_in_ranges_from_the_fermi_level": {"−1.5 to 0 eV": 0.78, "−0.3 to 0 eV": 0.74, "0 to 0.3 eV": 0.74, "0 to 1.5 eV": 1.02}, "shares_at_the_fermi_level_percent": {"Er 5d": 70, "Ni 3d": 10, "Ga 4p": 4, "the rest": 15}, "states_at_the_fermi_level_per_eV_per_atom_of_its_element": {"Er 5d": 0.81, "Ni 3d": 0.36, "Ga 4s": 0.031, "Ga 4p": 0.28}}, "ground_state": {"method": "r²SCAN", "program": "our DFT code", "energy_above_hull_meV_per_atom": 0, "magnetic_order_without_4f_moments": "none"}, "notes_on_the_results": {"notes": ["Within 1.5 eV of the Fermi level the density of states, per eV and atom and averaged over about 0.1 eV, is highest (1.43) at +1.30 eV. Within 1.5 eV of the Fermi level it is lowest (0.57) at −1.40 eV."]}, "run_times": {"this_property": ["Our DFT code, r²SCAN single point with density of states (18 atoms, 6×6×6 k-mesh, 10×10×10 k-mesh for the density of states): 1.8 min on 16 vCPUs (AMD EPYC)."]}}